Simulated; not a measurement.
{"formula": "Ni5RuPt6", "space_group": "Immm", "property": "Bader charges", "method": {"name": "r²SCAN, with Bader's analysis of the density", "program": "our DFT code", "known_error": "In our tests on over 100 crystals, our DFT code's and VASP's mean charges of an element differed by 0.01 e in the median, and by about 0.3 e at most, in perchlorates, where our DFT code's match a calculation with all the electrons."}, "notes": ["A Bader charge is not an oxidation state: in a salt it's usually smaller, and in an alloy it also counts how the atoms share the space.", "Our own script averages the atoms' charges, and gives any maximum of the density on a bond between two like atoms of a non-metal or metalloid to those atoms.", "Electrons between the atoms, as in an electride, count as an atom's unless the density has a maximum there.", "The values leave out spin–orbit coupling.", "The remaining notes are on the crystal's structure and ground state.", "The magnetic orders were compared without spin–orbit coupling, which is strong on Ru, and can change which is lowest.", "r²SCAN can give a metal moments that are too large, or that the real one lacks, and can choose the wrong order."], "structure": {"cell": {"a": 3.825, "b": 7.307, "c": 11.513}, "sites": [["Ni", "2a", 0, 0, 0], ["Ni", "4i", 0, 0, 0.3383], ["Ni", "4j", 0.5, 0, 0.1682], ["Ru", "2d", 0.5, 0, 0.5], ["Pt", "4h", 0, 0.2578, 0.5], ["Pt", "8l", 0, 0.2448, 0.1681]], "relaxed_in": "r²SCAN", "starting_structure": "a calculated one from the Alexandria database"}, "values": {"mean_charges_e": {"Ni": 0.42, "Ru": 0.42, "Pt": -0.42}, "mean_basin_volumes_Å3": {"Ni": 10.0, "Ru": 13.2, "Pt": 16.3}}, "ground_state": {"method": "r²SCAN", "program": "our DFT code", "energy_above_hull_meV_per_atom": 31, "magnetic_order": "ferromagnetic"}, "run_times": {"this_property": ["Our DFT code, r²SCAN single point with Bader charges (12 atoms, 540 k-points, spin-polarised): 2.0 min on 16 vCPUs (Intel Xeon)."]}}